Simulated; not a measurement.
{"formula": "Na2PbCl6", "space_group": "R-3", "property": "orbital make-up of the electronic states", "method": {"name": "r²SCAN+rVV10, with Löwdin's projections of the states", "program": "our DFT code", "known_error": "In our tests on 61 crystals, our DFT code and VASP agreed within 0.05 eV on a centre and 1 point on a share nine times in ten, but another choice of orbitals often changes a share by 10 to 60% of itself, and typically moves a centre by 0.1 eV, or by 0.3 for an early metal's d and 0.7 for a metal's p."}, "notes": ["Our DFT code projects the states on free atoms' orbitals, made orthogonal by Löwdin's method, and our own script averages over energy, so counts and shares are approximate.", "A shell's centre is the mean energy of the middle 80% of its filled states, over all its element's atoms, and its marks are the means around their 10% and 90% points. Its count includes its share of the bonds, so a formally empty shell has one too.", "Energies are from the valence-band top, and states are counted down to −17 eV. A shell may have gaps between its marks, so its centre is a mean and needn't be a level. Weight in a distant band can pull a mark far out, and the centre too.", "The shares of the highest filled and the lowest empty state are means over any states that are degenerate with them. Those within 0.3 eV can differ, since a flatter band nearby can outweigh that state.", "The rest of the states lies in shells that aren't named, such as most elements' outer s, or in no orbital, as between the atoms. Most metals' empty p shells aren't projected on, so their neighbours' counts and shares take in part of that weight.", "These states are calculated without spin–orbit coupling, which would split Pb 6p.", "The remaining notes are on the crystal's structure and ground state.", "The gap of a halide in r²SCAN+rVV10 is typically 25 to 35% too narrow, by our tests."], "structure": {"cell": {"a": 6.847, "c": 17.263}, "sites": [["Na", "6c", 0, 0, 0.3221], ["Pb", "3a", 0, 0, 0], ["Cl", "18f", 0.0213, 0.317, 0.0838]], "relaxed_in": "r²SCAN+rVV10", "starting_structure": "a calculated one, made by putting other elements into a structure from the Materials Project or the Crystallography Open Database and relaxing it with the learned potential PET-OMat"}, "values": {"filled_shells": {"Pb 6s": {"electrons_per_atom": 1.3, "centre_eV": -7.43, "lower_mark_eV": -14.1, "upper_mark_eV": -6.6}, "Pb 6p": {"electrons_per_atom": 1.7, "centre_eV": null, "lower_mark_eV": null, "upper_mark_eV": -2.4}, "Cl 3p": {"electrons_per_atom": 5.5, "centre_eV": -1.03, "lower_mark_eV": -2.6, "upper_mark_eV": -0.2}}, "shares_within_0.3_eV_of_the_valence_band_top_percent": {"Cl 3p": 99, "the rest": 1}, "shares_within_0.3_eV_of_the_conduction_band_bottom_percent": {"Cl 3p": 64, "Pb 6s": 33, "the rest": 3}, "shares_of_the_highest_filled_state_percent": {"Cl 3p": 99, "the rest": 1}, "shares_of_the_lowest_empty_state_percent": {"Cl 3p": 60, "Pb 6s": 31, "the rest": 10}}, "ground_state": {"method": "r²SCAN+rVV10", "program": "our DFT code", "energy_above_hull_meV_per_atom": 21, "magnetic_order": "none"}, "notes_on_the_results": {"notes": ["Part of Pb 6p lies far down, among the s bands, which pull its lower mark down to −13.5 eV, and can pull its centre too, which comes out at −5.91 eV, so neither is given as a value."]}, "run_times": {"this_property": ["Our DFT code, r²SCAN+rVV10 single point with density of states (9 atoms, 5×5×5 k-mesh, 10×10×10 k-mesh for the density of states): 17 s on 16 vCPUs (Intel Xeon)."]}}